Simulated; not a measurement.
{"formula": "CeMgInBr6", "space_group": "P-31c", "property": "electric field gradients and quadrupole couplings", "method": {"name": "r²SCAN+U (U = 1 eV on Ce)", "program": "dft", "known_error": "In our tests on 74 crystals, none a known magnet or with a U, 83 quadrupole couplings lay typically 10% from the measured ones, but small ones can be far off, and in four salts with nearly degenerate d orbitals Fe's Mössbauer splittings were mostly 1.6 to 3 times too large."}, "notes": ["The gradients are for atoms at rest. Vzz is the tensor's principal value of largest size. A coupling is the size of eQVzz/h, for the isotope's tabulated quadrupole moment Q (Stone, IAEA, INDC(NDS)-0833, 2021).", "Spin–orbit coupling is left out, which can move the gradients at and beside Ce and In. In our tests it moved some heavy elements' by next to nothing, and Bi's in Bi₂Se₃ by over half.", "The gradients are those of the magnetic state, whose order, uneven filling of the orbitals or slight distortion can give a site a gradient or an asymmetry that the structure's symmetry forbids. Where it makes a site's atoms differ, the largest is given. An NQR line leaves out the hyperfine field of that order, which would split it.", "The remaining notes are on the crystal's structure and ground state.", "In our tests on UO₂, CeO₂ and CeF₃, the gap in r²SCAN+U was about 1 to 3 eV too narrow (against the measured gaps in Chen and Kaltsoyannis, J. Phys. Chem. C 126, 11426, 2022; Lukens et al., Chemical Science, 2023; and Itoh et al., Journal of Luminescence, 2009).", "r²SCAN+U can choose the wrong magnetic order, or give one to a crystal that really has none."], "caution": "The crystal's structure or ground state is in some doubt; see the notes after the results.", "structure": {"cell": {"a": 7.287, "c": 14.1}, "sites": [["Ce", "2c", "1/3", "2/3", 0.25], ["Mg", "2d", "2/3", "1/3", 0.25], ["In", "2b", 0, 0, 0], ["Br", "12i", 0.024, 0.3787, 0.6371]], "relaxed_in": "r²SCAN+U (U = 1 eV on Ce)", "starting_structure": "a calculated one from the Alexandria database"}, "values": {"sites": {"Ce": {"Vzz_1e21_V_per_m2": null}, "Mg": {"Vzz_1e21_V_per_m2": -0.106, "asymmetry": 0.0, "isotope": "25Mg", "quadrupole_coupling_size_MHz": 0.509, "highest_NQR_line_MHz": 0.153}, "In": {"Vzz_1e21_V_per_m2": -0.67, "asymmetry": 0.0, "isotope": "115In", "quadrupole_coupling_size_MHz": 12.5, "highest_NQR_line_MHz": 2.09}, "Br": {"Vzz_1e21_V_per_m2": -10.8, "asymmetry": 0.51, "Vzz_axis": "at 86° to its shortest bond (to Mg)", "isotope": "79Br", "quadrupole_coupling_size_MHz": 80.4, "highest_NQR_line_MHz": 41.9}}}, "ground_state": {"method": "r²SCAN+U", "program": "dft", "energy_above_hull_meV_per_atom": 42, "magnetic_order": "ferromagnetic", "kind_of_order_is_decided_in_this_method": false}, "notes_on_the_results": {"notes": ["In 10²¹ V/m², Vzz comes out as +3.14 (asymmetry 0.00) at Ce. That isn't given as a value, since the f shell may be partly filled, and this calculation can't be relied on for which of its orbitals are filled.", "By Löwdin's projections, Br's p orbital along the axis of Vzz holds 1.90 electrons, and the two across it 1.80 each on average. These counts move charge from anions to cations, so they compare only between sites with like neighbours, and to about 0.03 electron. In our tests an imbalance of under 0.2 electron followed the gradient poorly.", "The remaining notes are on the crystal's structure and ground state.", "The magnetic order is undecided, since the lowest states are too close to rank with confidence. The spins lie 7.3 Å or more apart and hardly couple, so they would be paramagnetic at all but the lowest temperatures.", "The electrons with a U may settle in several states, and this is the lowest that a search found in this cell."]}, "run_times": {"this_property": ["r²SCAN+U single point with electric field gradients (18 atoms, 75 k-points, spin-polarised): 37 s on 16 vCPUs (Intel Xeon).", "r²SCAN+U single point (18 atoms, 75 k-points, spin-polarised): 39 s on 16 vCPUs (Intel Xeon).", "Together these used 20 vCPU-minutes."]}}